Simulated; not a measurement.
{"formula": "C26H28O2S4", "space_group": "P-1", "property": "orbital make-up of the electronic states", "method": {"name": "r²SCAN+rVV10, with Löwdin's projections of the states", "program": "our DFT code", "known_error": "In our tests on 61 crystals, our DFT code and VASP agreed within 0.05 eV on a centre and 1 point on a share nine times in ten, but another choice of orbitals often changes a share by 10 to 60% of itself, and typically moves a centre by 0.1 eV, or by 0.3 for an early metal's d and 0.7 for a metal's p."}, "notes": ["Our DFT code projects the states on free atoms' orbitals, made orthogonal by Löwdin's method, and our own script averages over energy, so counts and shares are approximate.", "A shell's centre is the mean energy of the middle 80% of its filled states, over all its element's atoms, and its marks are the means around their 10% and 90% points. Its count includes its share of the bonds, so a formally empty shell has one too.", "Energies are from the valence-band top, and states are counted down to −12 eV. A shell may have gaps between its marks, so its centre is a mean and needn't be a level. Weight in a distant band can pull a mark far out, and the centre too.", "The shares of the highest filled and the lowest empty state are means over any states that are degenerate with them. Those within 0.3 eV can differ, since a flatter band nearby can outweigh that state.", "The rest of the states lies in shells that aren't named, such as most elements' outer s, or in no orbital, as between the atoms."], "caution": "Some of these results are doubtful; see the notes after them.", "values": {"filled_shells": {"C 2p": {"electrons_per_atom": 2.8, "centre_eV": -5.59, "lower_mark_eV": -9.5, "upper_mark_eV": -2.4}, "H 1s": {"electrons_per_atom": 0.7, "centre_eV": -5.87, "lower_mark_eV": -10.3, "upper_mark_eV": -3.3}, "O 2p": {"electrons_per_atom": 4.5, "centre_eV": -4.72, "lower_mark_eV": -7.7, "upper_mark_eV": -1.7}, "S 3p": {"electrons_per_atom": 3.8, "centre_eV": -4.07, "lower_mark_eV": -8.3, "upper_mark_eV": -1.6}}, "shares_within_0.3_eV_of_the_valence_band_top_percent": {"C 2p": 82, "S 3p": 8, "O 2p": 8, "H 1s": 2, "the rest": 1}, "shares_within_0.3_eV_of_the_conduction_band_bottom_percent": {"C 2p": 76, "O 2p": 17, "S 3p": 3, "H 1s": 1, "the rest": 2}, "shares_of_the_highest_filled_state_percent": {"C 2p": 84, "S 3p": 7, "O 2p": 6, "H 1s": 2, "the rest": 1}, "shares_of_the_lowest_empty_state_percent": {"C 2p": 75, "O 2p": 19, "S 3p": 3, "H 1s": 1, "the rest": 2}}, "structure": {"cell": {"a": 5.631, "b": 8.972, "c": 11.439, "alpha": 79.24, "beta": 80.31, "gamma": 86.6}, "sites": [["C", "2i", 0.028, 0.2135, 0.3748], ["C", "2i", 0.163, 0.7006, 0.5499], ["C", "2i", 0.2148, 0.1239, 0.04], ["C", "2i", 0.2212, 0.3086, 0.296], ["C", "2i", 0.2507, 0.1708, 0.6708], ["C", "2i", 0.3495, 0.8055, 0.4684], ["C", "2i", 0.4125, 0.8018, 0.0869], ["C", "2i", 0.4183, 0.6177, 0.8276], ["C", "2i", 0.4298, 0.2785, 0.5872], ["C", "2i", 0.4475, 0.2629, 0.2453], ["C", "2i", 0.4584, 0.5216, 0.1649], ["C", "2i", 0.4598, 0.0755, 0.9871], ["C", "2i", 0.4611, 0.3352, 0.9008], ["H", "2i", 0.0599, 0.8438, 0.6828], ["H", "2i", 0.0772, 0.6381, 0.4954], ["H", "2i", 0.1139, 0.1229, 0.4333], ["H", "2i", 0.0892, 0.2306, 0.7075], ["H", "2i", 0.193, 0.0874, 0.6237], ["H", "2i", 0.2548, 0.6158, 0.6104], ["H", "2i", 0.2281, 0.814, 0.1301], ["H", "2i", 0.2367, 0.631, 0.8743], ["H", "2i", 0.2658, 0.8764, 0.3962], ["H", "2i", 0.3292, 0.1084, 0.7473], ["H", "2i", 0.3442, 0.3459, 0.5144], ["H", "2i", 0.4082, 0.8835, 0.5206], ["H", "2i", 0.4875, 0.8541, 0.7392], ["H", "2i", 0.4866, 0.3601, 0.6365], ["O", "2i", 0.0631, 0.0513, 0.1125], ["S", "2i", 0.1738, 0.5003, 0.2515], ["S", "2i", 0.166, 0.3213, 0.9793]], "relaxed_in": "r²SCAN+rVV10", "starting_structure": "a measured one from the Crystallography Open Database"}, "ground_state": {"method": "r²SCAN+rVV10", "program": "our DFT code", "energy_above_hull_meV_per_atom": 137, "magnetic_order": "none"}, "notes_on_the_results": {"notes": ["What a shell has below the lowest energy that is counted, as in the 2s bands of N, O and F, is left out, so its count can be short. That limit may run through a band here, so the marks and centres of H 1s may depend on it.", "The remaining notes are on the crystal's structure and ground state.", "Its volume ends 5% smaller than in the measured structure from which it began. The calculation leaves out thermal and zero-point expansion.", "In our tests on crystals of molecules, so narrow a gap in r²SCAN+rVV10 was typically 25 to 40% narrower than HSE06's, which may itself be too narrow."]}, "run_times": {"this_property": ["Our DFT code, r²SCAN+rVV10 single point with density of states (60 atoms, 72 k-points, 350-point k-mesh for the density of states): 2.0 min on 16 vCPUs (AMD EPYC)."]}}